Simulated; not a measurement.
{"property": "formation energy and charge levels of a defect in a 2D semiconductor or insulator", "host": "monolayer InSe (GaSe type)", "formula": "InSe", "defect": "Ag on a site of In beside an adatom of H", "symbol": "Ag_In–H_ad", "series": ["Atoms on a site of In, beside an adatom of H, in monolayer InSe, with what is put in changing", "Monolayers with Ag on the site of a cation beside H as an adatom, with the host changing"], "method": "Plane-wave PAW DFT in our DFT code, on a free-standing monolayer that repeats only in its plane, with no symmetry and no vibrations. r²SCAN+rVV10 made 121 rough relaxations in a cell of 36 sites at one k-point, from different sites, remade bonds, random moves and net spins, and from the lowest neutral shapes among 120 relaxations in a learned potential. The search had no starts from the learned potential PET-MAD. In 3,051 other cases its starts gave a neutral form over 0.1 eV (4% of a typical gap) below the other first starts' in 1.0%, and such a form of another defect in 2.4%. That test covered only neutral states. r²SCAN+rVV10 relaxed the lowest few at each charge in the main cell of 144 sites at Γ, and HSE06, which has no dispersion here, relaxed the lowest few of those, and each charge's shape at the next. r²SCAN+rVV10 also tried HSE06's lowest. rev-vdW-DF2 relaxed only r²SCAN+rVV10's lowest, or failing that HSE06's. Each of these three functionals has its own lattice, which is held. Forces were brought under 0.025 eV/Å. The charges from −2 to +2 were tried. The screened hybrid is a single point on HSE06's structure. It is r²SCAN with a share of exact exchange that follows the sheet's calculated screening, from 14% at short range to 100% at long range. Spin–orbit coupling is only in the values that name it, which are single points with any moment along the normal. Each listed charge's lowest state in the main cell was tested by our DFT code's search for lower electronic states. A charged cell is corrected to a lone defect by our own form of the dielectric-slab correction (after Komsa and others, Phys. Rev. X 4, 031044), with r²SCAN+rVV10's static polarisabilities and the far atoms' potentials.", "lab_check_and_known_error": "This kind missed its lab check for levels, sites and ionisation energies, and passed it for the type of doping. The levels were measured by tunnelling in Mo and W dichalcogenides on substrates, while these sheets are free, and are themselves uncertain by 0.1 to 0.35 eV. With spin–orbit shifts added, HSE06's one-electron levels missed 21 measured depths by 0.30 eV on average (14% of the gap, against a mark of 10%), mostly by being shallower, and ordered 87% of clearly different pairs rightly. Its charge transition levels missed 12 by 0.29 eV (15%), the screened hybrid's by 0.27 (14%), and both ordered only 55% rightly. HSE06 had the measured type of doping in 24 of 26 cases, and the site, shape or spin in 10 of 14, some of them measured on thicker crystals, and two hosts' ionisation energies missed by 3% on average. Before doubtful measurements were set aside those were 25 of 29, 10 of 15 and, for three hosts, 6%. No formation energy was checked against a measurement. In r²SCAN+rVV10, and mostly in Mo and W dichalcogenides, a cell about twice as large moved formation energies and levels by 0.02 eV on average (under 1% of the mean energy or gap), though a shallow carrier's can move by 0.2. In that functional VASP repeated 49 formation energies to 0.02 eV on average (0.7% of their mean size), and 99 levels to under 0.01 eV (0.3% of the gap). In 59 cases from across this kind, a search with three times the starts found an HSE06 state that was over 0.1 eV lower (4% of a typical gap) at 10 of 195 charges, by up to 0.85 eV, though at none in a Mo or W dichalcogenide.", "definitions": "A defect counts as named while its guests stay near their sites and no other atom leaves its own by most of a bond. Other defects of the same atoms, such as swaps, weren't searched in full. Charge transition levels are thermodynamic, between the lowest shapes and spins found at each charge, and include the weakly screened energy of charging a sheet in vacuum. Of the band gaps, only the screened hybrid's and G₀W₀'s have that energy too, so a level just beyond another method's edge (a negative depth) can be inside a free sheet's gap. The screened hybrid's depths can be a few tenths of an eV too large, as its gap is mostly wider than G₀W₀'s and lacks spin–orbit coupling. A substrate or a dielectric would narrow the gap, and make donors and acceptors shallower. A carrier spreads over the cell if its mean weight on the outer half of the atoms is over 60% of that on all. A charge that is only such a carrier isn't counted, and a method that doesn't hold a charge has no value for its levels. A defect that is positive at mid-gap acts as a donor, and one that is negative as an acceptor, while a neutral one may still be a deep trap. There two charges are given where a level lies within 0.1 eV, and a neutral defect's spread carrier counts as given up. The screening length is 2π times the in-plane polarisability. One-electron levels are Kohn–Sham eigenvalues above that method's valence band, aligned by the far atoms with no charge correction. They're among the ten bands on either side of the last filled one, less those that spread over the cell. Without spin or spin–orbit coupling each holds two electrons. HSE06's solid reservoirs have r²SCAN+rVV10's cells, which are scaled to its own minimum unless they hold layers, chains or molecules. In a limit that is rich in one of the host's elements, the monolayer sets the other's, and no further compound is considered. A method in which the monolayer is unstable against its elements has no such limits. Heights count from the bent sheet, and nearest atoms are in Å from the defect's middle, with z along the normal. Moments are Hirshfeld's. A small v is a vacancy.", "notes": ["Ag_In–H_ad(0) is counted, in r²SCAN+rVV10 and the runs that start from it, with another shape. There: One Ag lies 0.45 Å sideways from a site of In, with 3 Se at 2.54 (×2) and 2.99 Å and 1 In at 2.71 Å. One H lies 1.07 Å beyond the sheet's outer plane of atoms, leaning from its nearest atom, with 1 Se at 1.47 Å. The Ag and the H are 4.32 Å apart.", "At the charge +2, r²SCAN+rVV10 didn't hold a further hole at the defect.", "In r²SCAN+rVV10 the level to the charge -2 lies well inside the conduction band, and isn't listed."], "host_values": {"lattice_constants_Å": {"HSE06": [4.039], "r²SCAN+rVV10": [4.007], "rev-vdW-DF2": [4.049]}, "bonds_in_HSE06_Å": {"In–Se": [2.65], "In–In": [2.8]}, "band_gap_eV": {"HSE06": 2.27, "screened hybrid": 3.18, "r²SCAN+rVV10": 2.07, "rev-vdW-DF2": 1.46, "r²SCAN+rVV10 with spin–orbit coupling": 2.05, "G₀W₀ from r²SCAN, on HSE06's structure": 3.02}, "valence_band_from_the_vacuum_eV": {"HSE06": -6.43, "screened hybrid": -6.95, "r²SCAN+rVV10": -6.27, "rev-vdW-DF2": -6.16, "r²SCAN+rVV10 with spin–orbit coupling": -6.24}, "static_screening_length_in_r²SCAN+rVV10_Å": 40.1, "carriers_trapped_by_the_perfect_sheet": {"about": "In the same cells and methods, the sheet with no defect was searched for a pair of holes or of electrons that traps itself, from joined atoms and broken bonds, and in HSE06 for a single carrier, from a few distortions. A positive depth means that they are lower trapped than in the band, and a negative one that the state is metastable. No barrier to trapping was calculated, and none of this was checked against a measurement.", "states": [{"carriers": "a hole", "structure_in_HSE06": "No bond is made or broken. The largest moment is 0.09 μB, on Se.", "transition": "(+1/0)", "above_the_valence_band_eV": {"HSE06": -0.24, "screened hybrid": 0.2}}, {"carriers": "two holes", "structure_in_HSE06": "One In lies 1.09 Å outwards from a site of In, with 3 Se at 2.52 Å. One In lies 1.09 Å outwards from a site of In, with 3 Se at 2.52 Å. Those two sites are 2.80 Å apart, one above the other.", "transition": "(+2/0)", "above_the_valence_band_eV": {"HSE06": -0.41, "screened hybrid": -0.05, "r²SCAN+rVV10": -0.74}}]}, "formation_energy_eV_per_formula_unit": {"HSE06": -1.29, "r²SCAN+rVV10": -1.2, "rev-vdW-DF2": -0.89}}, "formation_energy_when_neutral_eV": {"caution": "Some of these results are doubtful; see the notes after them.", "from fcc Ag, H₂ gas and solid In (I4/mmm)": {"HSE06": 2.14, "r²SCAN+rVV10": 2.38, "rev-vdW-DF2": 2.05}, "on the two limits": "They are lower bounds, since a guest's own compounds with the host's elements may form first, which can raise them by several eV.", "In-rich, with Ag from fcc Ag and H from H₂ gas": {"HSE06": 2.14, "r²SCAN+rVV10": 2.38, "rev-vdW-DF2": 2.05}, "Se-rich, with Ag from fcc Ag and H from H₂ gas": {"HSE06": 0.85, "r²SCAN+rVV10": 1.18, "rev-vdW-DF2": 1.16}, "notes_on_the_results": {"caution": ["At the charge 0, r²SCAN+rVV10 has another shape or spin than HSE06, and rev-vdW-DF2 starts from that."]}}, "energy_to_part_it_into_its_two_neutral_defects_eV": {"HSE06": 1.26, "r²SCAN+rVV10": 1.38, "rev-vdW-DF2": 1.2}, "charge_with_the_Fermi_level_at_mid_gap": {"HSE06": "0", "screened hybrid": "0", "r²SCAN+rVV10": "0 or -1", "rev-vdW-DF2": "0"}, "charges_stable_within_the_gap": {"HSE06": [1, 0, -1], "screened hybrid": [1, 0, -1]}, "charge_transition_levels": [{"transition": "(+1/0)", "caution": "Some of these results are doubtful; see the notes after them.", "from_the_vacuum_eV": {"HSE06": -5.56, "screened hybrid": -5.78, "r²SCAN+rVV10": -5.78, "rev-vdW-DF2": -5.79, "r²SCAN+rVV10 with spin–orbit coupling": -5.79}, "above_the_valence_band_eV": {"HSE06": 0.87, "screened hybrid": 1.16, "r²SCAN+rVV10": 0.49, "rev-vdW-DF2": 0.37, "r²SCAN+rVV10 with spin–orbit coupling": 0.45}, "below_the_conduction_band_eV": {"HSE06": 1.39, "screened hybrid": 2.02, "r²SCAN+rVV10": 1.58, "rev-vdW-DF2": 1.09, "r²SCAN+rVV10 with spin–orbit coupling": 1.59}, "notes_on_the_results": {"caution": ["At the charge 0, r²SCAN+rVV10 has another shape or spin than HSE06, and rev-vdW-DF2 starts from that."]}}, {"transition": "(0/-1)", "caution": "Some of these results are doubtful; see the notes after them.", "from_the_vacuum_eV": {"HSE06": -5.14, "screened hybrid": -5.19, "r²SCAN+rVV10": -5.17, "rev-vdW-DF2": -5.21, "r²SCAN+rVV10 with spin–orbit coupling": -5.16}, "above_the_valence_band_eV": {"HSE06": 1.29, "screened hybrid": 1.75, "r²SCAN+rVV10": 1.1, "rev-vdW-DF2": 0.95, "r²SCAN+rVV10 with spin–orbit coupling": 1.08}, "below_the_conduction_band_eV": {"HSE06": 0.98, "screened hybrid": 1.42, "r²SCAN+rVV10": 0.97, "rev-vdW-DF2": 0.51, "r²SCAN+rVV10 with spin–orbit coupling": 0.97}, "notes_on_the_results": {"caution": ["At the charge 0, r²SCAN+rVV10 has another shape or spin than HSE06, and rev-vdW-DF2 starts from that. At the charge -1 the same atoms were 0.3 eV lower as another defect, in r²SCAN+rVV10's rough search, which isn't counted."]}}], "agreement_of_the_methods": "HSE06, r²SCAN+rVV10 and rev-vdW-DF2 agree on the sign of the formation energy from the elements, and span 0.33 eV, or 14% of the largest. HSE06, screened hybrid, r²SCAN+rVV10 and rev-vdW-DF2 agree on its charge at mid-gap, though a level lies close to there. From the vacuum, the 4 functionals' (+1/0) levels span 0.23 eV, or 10% of HSE06's gap. From the vacuum, the 4 functionals' (0/-1) levels span 0.07 eV, or 3% of HSE06's gap.", "states": [{"charge": 1, "method": "HSE06", "net_spin_μB": 0, "structure": "One Se lies 1.46 Å inwards and 0.60 Å sideways from a site of Se, with 1 Ag at 2.61 Å and 3 In at 2.70, 2.78 and 2.80 Å. One Ag lies 1.24 Å outwards and 0.39 Å sideways from a site of In, with 3 Se at 2.49, 2.61 and 2.64 Å. From it, that site's other neighbours are 1 In at 4.08 Å. One H lies 1.16 Å beyond the sheet's outer plane of atoms, leaning from its nearest atom, with 1 Se at 1.47 Å. The two sites are 2.64 Å apart. The sheet bends by 0.4 Å across the cell. The Ag and the H are 3.52 Å apart.", "Bader_charges_e": ["Se -0.83", "Ag +0.30", "H -0.02"], "one_electron_levels_in_the_gap_eV": {"HSE06": [], "r²SCAN+rVV10 with spin–orbit coupling": ["2.04 (×2): empty"]}, "charge_correction_eV": 0.71, "nearest_atoms": ["Se 0.48 1.29 1.12", "Ag 0.78 -0.74 2.74", "H -2.30 -1.98 3.90", "Se -1.69 -1.66 2.60", "Se 2.98 -1.82 3.19", "In 0.53 0.03 -1.26", "In -1.67 3.03 0.95", "In 2.69 3.01 0.99", "In -1.52 -4.19 1.58", "In -3.79 -0.35 1.38", "Se -5.63 -1.61 2.73", "Se -3.61 -5.19 2.80", "In 2.61 -3.96 1.76", "Se 2.46 5.22 2.43", "Se -1.44 5.21 2.41", "Se 4.47 1.95 2.60", "Se -3.47 1.97 2.56", "In 4.61 -0.51 1.62", "In -1.62 3.19 -1.82", "In 2.65 3.18 -1.78"], "next_states_found": [{"higher_by_eV": {"HSE06": 0.19}, "net_spin_μB": 0, "structure": "One Ag lies 1.18 Å outwards and 0.42 Å sideways from a site of In, with 3 Se at 2.50 (×2) and 2.76 Å. From it, that site's other neighbours are 1 In at 4.93 Å. One H lies 1.08 Å beyond the sheet's outer plane of atoms, leaning from its nearest atom, with 1 Se at 1.47 Å. The Ag and the H are 3.44 Å apart."}, {"higher_by_eV": {"HSE06": 0.41}, "net_spin_μB": 0, "structure": "One Ag lies 0.68 Å inwards and 0.75 Å sideways from a site of In, with 4 Se at 2.64, 2.67, 2.70 and 3.04 Å and 1 In at 2.97 Å. One H lies 0.76 Å beyond the sheet's outer plane of atoms, in line with a site of Se along the normal, with 1 Se at 1.47 Å. The sheet bends by 0.3 Å across the cell. The Ag and the H are 3.76 Å apart."}]}, {"charge": 0, "method": "HSE06", "net_spin_μB": 1, "structure": "One Ag lies 0.13 Å outwards and 0.38 Å sideways from a site of In, with 3 Se at 2.57 (×2) and 2.84 Å and 1 In at 2.82 Å. One H lies 1.06 Å beyond the sheet's outer plane of atoms, leaning from its nearest atom, with 1 Se at 1.47 Å. The Ag and the H are 3.85 Å apart.", "largest_moments_μB": ["In 0.29", "Ag 0.17", "Se 0.11", "Se 0.11", "Se 0.10", "Se 0.08", "Se 0.08"], "Bader_charges_e": ["Ag +0.12", "H -0.03"], "one_electron_levels_in_the_gap_eV": {"HSE06": ["0.40: up, filled, 56% on Se, 29% on In, 14% on Ag", "0.03: down, filled, 66% on Se, 33% on In", "1.34: down, empty, 48% on Se, 33% on In, 18% on Ag"], "r²SCAN+rVV10 with spin–orbit coupling": ["0.40: filled", "0.86: empty"]}, "nearest_atoms": ["Ag 1.38 0.80 1.57", "H -1.38 -0.80 3.72", "Se -0.99 -0.57 2.32", "Se 1.02 3.08 2.69", "Se 3.18 -0.66 2.69", "In 1.12 0.64 -1.23", "In -3.19 0.70 1.37", "In -0.99 -3.11 1.37", "In 5.11 0.58 1.47", "In 3.06 4.14 1.47", "Se -5.06 -0.57 2.69", "Se -3.02 -4.10 2.69", "In -0.97 4.14 1.43", "In 3.10 -2.91 1.43"], "next_states_found": [{"higher_by_eV": {"HSE06": 1.03}, "net_spin_μB": 1, "structure": "One Se lies 1.48 Å inwards and 0.62 Å sideways from a site of Se, with 1 Ag at 2.61 Å and 3 In at 2.69, 2.78 and 2.80 Å. One Ag lies 1.24 Å outwards and 0.40 Å sideways from a site of In, with 3 Se at 2.49, 2.61 and 2.64 Å. From it, that site's other neighbours are 1 In at 4.10 Å. One H lies 1.16 Å beyond the sheet's outer plane of atoms, leaning from its nearest atom, with 1 Se at 1.47 Å. The two sites are 2.64 Å apart. The sheet bends by 0.4 Å across the cell. The Ag and the H are 3.51 Å apart."}]}, {"charge": -1, "method": "HSE06", "net_spin_μB": 0, "structure": "One Ag lies 0.44 Å sideways from a site of In, with 3 Se at 2.65 (×2) and 3.03 Å and 1 In at 2.67 Å. One H lies 1.09 Å beyond the sheet's outer plane of atoms, leaning from its nearest atom, with 1 Se at 1.48 Å. The Ag and the H are 4.37 Å apart.", "Bader_charges_e": ["Ag +0.05", "H -0.06"], "one_electron_levels_in_the_gap_eV": {"HSE06": ["0.13 (×2): filled, 65% on Se, 32% on In", "0.66: filled, 53% on Se, 30% on In, 17% on Ag"], "r²SCAN+rVV10 with spin–orbit coupling": ["0.10 (×4): filled", "0.26 (×2): filled", "0.66 (×2): filled"]}, "charge_correction_eV": 0.66, "nearest_atoms": ["Ag 1.63 0.94 1.50", "H -1.63 -0.94 3.73", "Se -0.82 -0.48 2.58", "In 1.23 0.71 -1.13", "Se 3.37 -0.51 2.86", "Se 1.25 3.17 2.86", "In -2.87 0.76 1.32", "In -0.78 -2.86 1.32", "Se -2.81 -3.96 2.63", "Se -4.83 -0.45 2.63", "In 5.22 0.67 1.48", "In 3.19 4.19 1.48", "In -0.67 4.17 1.45", "In 3.28 -2.66 1.45"]}], "lowest_neutral_shapes_of_the_search": [{"method": "r²SCAN+rVV10, roughly, in the small cell", "above_the_lowest_eV": 0.0, "net_spin_μB": 1, "structure": "One Ag lies 0.36 Å sideways from a site of In, with 3 Se at 2.56 (×2) and 2.74 Å and 1 In at 2.71 Å. One H lies 1.04 Å beyond the sheet's outer plane of atoms, leaning from its nearest atom, with 1 Se at 1.47 Å. The Ag and the H are 3.74 Å apart."}, {"method": "r²SCAN+rVV10, roughly, in the small cell", "above_the_lowest_eV": 0.43, "net_spin_μB": 1, "structure": "One Ag lies 0.12 Å outwards and 0.05 Å sideways from a site of In, with 3 Se at 2.58 Å and 1 In at 2.66 Å. One H lies 1.02 Å beyond the sheet's outer plane of atoms, in line with a site of Se along the normal, with 1 Se at 1.47 Å. The Ag and the H are 5.65 Å apart."}, {"method": "r²SCAN+rVV10, roughly, in the small cell", "above_the_lowest_eV": 0.64, "net_spin_μB": 1, "structure": "One Ag lies 0.37 Å outwards and 0.08 Å sideways from a site of In, with 3 Se at 2.55 and 2.57 (×2) Å and 1 In at 2.63 Å. One H lies 0.14 Å beyond the sheet's outer plane of atoms, leaning from its nearest atom, with 1 Se at 1.47 Å. Of the host's atoms, these have drawn apart: In–Se from 2.64 to 3.82 Å. The Ag and the H are 4.71 Å apart."}], "run_times": ["r²SCAN+rVV10 single point in our DFT code (36 atoms): 12 s on 4 vCPUs (AMD EPYC).", "r²SCAN+rVV10 rough relaxations of the search, up to eight in turn, in our DFT code, 21 runs (37 atoms): 80 to 3,741 s each on 4 vCPUs (AMD EPYC 9755).", "relaxations with a learned potential, and not DFT (37 atoms): 5 s on one shared H100.", "r²SCAN+rVV10 single point in our DFT code, 4 runs (144 to 145 atoms): 93 to 269 s each on 16 vCPUs (AMD EPYC, AMD EPYC 9755).", "r²SCAN+rVV10 relaxation in our DFT code, in which at least one calculation stopped for want of memory, 8 runs (145 atoms): 214 to 618 s each on 16 vCPUs (AMD EPYC 9755, Intel Xeon 6975P-C).", "r²SCAN+rVV10 relaxation in our DFT code, 8 runs (145 atoms): 27 to 36 s each on one H100.", "r²SCAN+rVV10 relaxation in our DFT code, 5 runs (145 atoms): 552 to 668 s each on 16 vCPUs (AMD EPYC 9755).", "HSE06 single point in our DFT code (144 atoms): 19 s on one H100.", "HSE06 relaxation in our DFT code, 10 runs (145 atoms): 22 to 46 s each on one H100.", "HSE06 search for a lower electronic state in our DFT code, 3 runs (145 atoms): 74 to 98 s each on one H100.", "r²SCAN+rVV10 search for a lower electronic state in our DFT code, in which at least one calculation stopped for want of memory, 3 runs (145 atoms): 211 to 816 s each on 16 vCPUs (AMD EPYC 9755).", "r²SCAN+rVV10 search for a lower electronic state in our DFT code, 3 runs (145 atoms): 27 to 32 s each on one H100.", "screened hybrid single point in our DFT code (144 atoms): 60 s on one H200.", "screened hybrid single point with a search for a lower electronic state in our DFT code, 3 runs (145 atoms): 112 to 237 s each on one H100.", "rev-vdW-DF2 single point in our DFT code (144 atoms): 96 s on 16 vCPUs (AMD EPYC).", "rev-vdW-DF2 relaxation with a search for a lower electronic state in our DFT code, 3 runs (145 atoms): 342 to 1,382 s each on 16 vCPUs (AMD EPYC 9755).", "r²SCAN+rVV10 spin–orbit single point in our DFT code (144 atoms): 19 s on one H200.", "r²SCAN+rVV10 spin–orbit single point with a search for a lower electronic state in our DFT code, 3 runs (145 atoms): 37 to 73 s each on one H100.", "r²SCAN+rVV10 single point in our DFT code, in which at least one calculation stopped for want of memory (145 atoms): 285 s on 16 vCPUs (AMD EPYC 9755).", "r²SCAN+rVV10 single point in our DFT code (145 atoms): 18 s on one H100."]}